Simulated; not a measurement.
{"formula": "BaIn2O4", "space_group": "P2_1/c", "property": "point defect", "of": {"defect": "F on O's site", "site": ["O", "4e", 0.0914, 0.6948, 0.4463]}, "method": {"name": "r²SCAN supercell at one k-point, searched from several starting structures in PBEsol, relaxed in VASP, given its energies by single points in our DFT code, corrected for its size, and set against HSE06's band edges, with VASP's changes of energy in a larger supercell of 224 atoms", "program": "VASP 6.6.1 for the supercells' structures, with our DFT code for their energies, our DFT code for the band edges and the permittivity, and pydefect 0.10.1 for the correction", "known_error": "Twenty donors' levels were 0.15 eV from measured ones on average, but the seven deeper than 0.1 eV were 0.4 off and the worst 1.4; formation energies were 0.5 eV off for Schottky and Frenkel pairs, nearly all in halides, and a like calculation of neutral oxygen vacancies was 0.8 eV off; those tests had no larger supercell. All those tests but the oxygen vacancies' had VASP's energies for the supercells, and not our DFT code's. The cells weren't relaxed again in our DFT code, which would usually change the energies only slightly."}, "notes": ["Only the nearest neighbours are listed, so longer bonds may be left out. An element's sites are numbered in the order in which the structure lists them. HSE06 often makes so wide a gap too narrow, by a few tenths of an eV or, in the widest, by over 2 eV, so levels may lie further from one edge or both than is given, and one just inside the true gap may be missed. The edges' error also passes into the formation energies of charged states, and of those with a shallow or localised carrier.", "The remaining notes are on the crystal's structure and ground state.", "The gap of an oxide of Zn, Cd, In or tetravalent Sn in r²SCAN is often half the real one."], "caution": "Some of these results are doubtful; see the notes after them.", "values": {"host_band_gap_eV": 2.71, "stable_charges": [1, 0], "further_charges_may_be_stable": true, "transition_levels": [{"charges": "+1/0", "above_valence_band_eV": 2.7, "below_conduction_band_eV": 0.01, "kind": "shallow donor"}], "formation_energy_with_fermi_level_at_valence_band_top_eV": {"+1": -1.99, "0": 0.7}, "formation_energy_with_fermi_level_in_mid_gap_eV": -0.64, "growth_for_these_energies": {"favours_the_defect": "most", "chemical_potentials_from_elements_at_0_K_eV": {"F": -4.99, "O": -3.07}, "in_equilibrium_with": ["solid Ba₂In₂O₅ from the Materials Project", "solid InO from Alexandria", "solid Ba₂InO₃F from the Materials Project"]}}, "structure": {"cell": {"a": 10.424, "b": 5.847, "c": 14.478, "beta": 110.06}, "sites": [["Ba", "4e", 0.0799, 0.2438, 0.4384], ["Ba", "4e", 0.2461, 0.7436, 0.3092], ["In", "4e", 0.0821, 0.2433, 0.1864], ["In", "4e", 0.2729, 0.7496, 0.5701], ["In", "4e", 0.3784, 0.2457, 0.6929], ["In", "4e", 0.4445, 0.2462, 0.4462], ["O", "4e", 0.0089, 0.0175, 0.2677], ["O", "4e", 0.0914, 0.6948, 0.4463], ["O", "4e", 0.1881, 0.0419, 0.6149], ["O", "4e", 0.2155, 0.5069, 0.6543], ["O", "4e", 0.2833, 0.2025, 0.8168], ["O", "4e", 0.367, 0.5755, 0.9803], ["O", "4e", 0.419, 0.0523, 0.065], ["O", "4e", 0.4614, 0.5958, 0.1917]], "relaxed_in": "r²SCAN", "starting_structure": "a calculated one from the Materials Project"}, "ground_state": {"method": "r²SCAN", "program": "our DFT code", "energy_above_hull_meV_per_atom": 20, "magnetic_order": "none"}, "notes_on_the_results": {"notes": ["Charges from +1 to −1 were calculated, in a supercell of 112 atoms whose images lie 11.7 Å apart. There, at one mean-value k-point, away from Γ, VASP relaxed 40 defect structures with PBEsol, and then, with r²SCAN, the best at each charge that the defect held. A relaxation stops, often at its first step in the second functional, once it is predicted to gain under 4 meV more in the first or 8 meV in the second, and that gain is counted. One that runs out of steps may have up to 50 meV left. The size correction (after Kumagai and Oba) uses a static permittivity of 16 to 33 by axis. Each of three sites of O had its own search through the charges. The numbers here are for the site O2, on which the defect costs least in r²SCAN, to within 0.05 eV, at a charge of +1. Of the eight sites that O has, only three were calculated.", "Aligned by the mean electrostatic potential, HSE06's valence-band top lies 0.72 eV below r²SCAN's, and its conduction-band bottom 0.16 eV above r²SCAN's, whose gap is 1.83 eV with the supercell's settings. Unless it is said below, a deep level stays put while those edges move, so its depth changes by that edge's shift.", "The formation energies and levels are from single points in our DFT code with r²SCAN, at the same k-point, on the structures that VASP relaxed: the perfect cell's and the defect's at a charge of +1. The elements' energies are our DFT code's too, as the chemical potentials are. The structures, the spins, the orbitals that decide which states count, the band masses and the changes in the larger supercell are VASP's. So are r²SCAN's own gap and band edges above. Any other structure's energy is VASP's, plus the two codes' difference at the nearest of those charges.", "With r²SCAN, VASP also relaxed the states that are stable or nearly so in a larger supercell, of 224 atoms whose images lie 14.7 Å apart, and corrected them likewise. That changed their energies by +0.02 eV at +1. The results include those changes, while the structures and any other state's energy are the first cell's. Counting from the valence-band top, the first cell alone gave (+1/0) shallow, under 0.01 eV from the conduction-band bottom by a hydrogen-like model.", "The level (+1/0) is shallow: no deeper state of its electron was found by a search that began in PBEsol, and a hydrogen-like model with a calculated band mass of 0.29 free-electron masses binds it by under 0.01 eV.", "At a charge of +1, it has 2 In at 2.31 Å and 4 Ba at 2.74 to 3.24 Å, where O had 2 In at 2.15 Å and 4 Ba at 2.64 to 3.21 Å.", "At a charge of −1 the extra electrons spread widely from each of the search's usual starting structures that settled in PBEsol, whose conduction band lies too low. So four distorted starting structures were relaxed again at a k-point where that band lies 0.71 eV higher. None gave a settled structure with those electrons localised in the gap. A DX centre isn't ruled out.", "The levels on the other sites are only for information, and are from r²SCAN's energies in the first supercell, counted from HSE06's valence-band top. On O4 it costs 0.47 eV more in mid-gap, and has (+1/0) shallow, under 0.01 eV from the conduction-band bottom by a hydrogen-like model. On O8 it costs 0.45 eV more in mid-gap, and has (+1/0) shallow, under 0.01 eV from the conduction-band bottom by a hydrogen-like model.", "F₂ and O₂ are taken as no richer than at 1000 K and 1 bar, and all else is at 0 K. With the Fermi level less than 1.99 eV above the valence-band top its energy is below zero, so it would form until it had pushed the Fermi level back.", "The remaining notes are on the crystal's structure and ground state.", "The crystal lies 20 meV per atom above another structure of this formula, one from OQMD in space group P2_1/m."]}, "run_times": {"this_property": ["Our DFT code, r²SCAN single point (56 atoms, 12 k-points): 59 s on 4 vCPUs (Intel Xeon Platinum 8124M).", "Our DFT code, HSE06 single point with band energies (56 atoms, 12 k-points, bands at 7 k-points): 13 min on 32 vCPUs (Intel Xeon).", "Our DFT code, r²SCAN single point with band energies (56 atoms, 30 k-points, bands at 4 k-points): 38 s on 4 vCPUs (Intel Xeon 6975P-C).", "Our DFT code, r²SCAN DFPT Γ-point phonons, permittivity and Born charges with their ground state (56 atoms, 18 k-points, further k-points of its own for the field's response): 10 min on 16 vCPUs (AMD EPYC).", "pydefect, finite-size charge corrections, 43 runs: 2 to 4 s each on 4 vCPUs, summing to 1.7 min.", "Our DFT code, r²SCAN single point, 2 runs (112 atoms, 1 k-point): 34 s (charged cell) and 1.9 min on 4 vCPUs (Intel Xeon).", "Its runs, timed or not, include those on the perfect crystal, and any on an element, but not those behind its hull of competing phases."]}}